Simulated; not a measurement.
{"material": "amorphous Fe₅₇B₃₂Si₁₁", "nominal_atomic_percent": {"B": 32.0, "Fe": 57.0, "Si": 11.0}, "how_its_cells_were_made": "The learned potential PET-OMat-S 1.0 cooled 4 melts of about 100 atoms (starting temperature 2300 to 2400 K) at 64 to 66 K/ps, with its pressure corrected to DFT's, to 45% of their starting temperature, and then to 300 K in a few ps. VASP, in r²SCAN at one k-point, with collinear spin from a ferromagnetic start, then relaxed each glass's atoms and volume at 0 K. So fast a quench leaves more disorder than a real glass has, and the composition may really crystallise or unmix.", "cell": "Number 1 of 4. One cell's values scatter about the glass's.", "atoms_in_the_cell": {"B": 32, "Fe": 57, "Si": 11}, "structure": {"method": "A learned potential's quench, relaxed in r²SCAN by VASP.", "cubic_cell_side_angstrom": 9.867, "positions_angstrom": {"B": [[3.94, 5.61, 3.82], [6.7, 2.0, 8.35], [5.64, 4.0, 0.58], [6.58, 8.09, 0.83], [2.0, 1.13, 5.83], [3.09, 4.05, 8.47], [3.3, 9.68, 1.99], [1.42, 7.54, 3.08], [3.59, 8.0, 5.27], [8.14, 6.71, 3.65], [8.98, 2.71, 5.03], [7.29, 2.65, 4.19], [1.15, 9.64, 9.75], [8.68, 4.41, 8.71], [3.33, 6.43, 0.87], [6.69, 5.64, 3.13], [8.19, 5.47, 2.17], [0.62, 9.83, 5.67], [5.99, 0.29, 5.67], [6.88, 9.22, 2.14], [5.88, 0.53, 8.9], [2.4, 1.03, 2.78], [3.54, 2.19, 5.87], [3.94, 3.97, 2.95], [4.9, 7.21, 4.26], [4.92, 7.29, 0.8], [5.37, 9.56, 7.38], [2.98, 1.54, 4.35], [0.92, 1.45, 8.82], [9.56, 8.98, 0.57], [3.52, 5.57, 7.63], [6.96, 4.77, 6.33]], "Fe": [[4.11, 6.07, 5.74], [9.85, 1.51, 0.91], [5.61, 4.33, 4.55], [5.79, 8.12, 8.8], [6.81, 5.91, 0.63], [9.42, 6.27, 5.6], [3.07, 3.86, 4.76], [8.1, 4.59, 4.37], [4.61, 5.44, 9.34], [7.34, 0.28, 7.33], [1.18, 9.38, 2.04], [3.76, 0.04, 6.07], [6.56, 2.11, 0.57], [9.09, 4.04, 6.7], [0.63, 7.82, 8.7], [4.86, 5.43, 1.97], [8.34, 0.7, 5.09], [2.25, 9.19, 4.23], [0.92, 3.53, 8.86], [4.57, 2.56, 9.24], [6.62, 4.04, 8.39], [9.28, 5.72, 0.33], [8.63, 2.27, 8.69], [1.14, 7.2, 1.08], [3.5, 7.68, 2.58], [3.0, 8.46, 0.15], [6.63, 3.71, 2.43], [8.48, 7.79, 1.88], [6.0, 7.46, 2.64], [1.99, 6.48, 4.74], [2.61, 2.15, 7.7], [7.18, 2.67, 6.28], [5.11, 9.74, 1.0], [4.76, 9.51, 3.79], [7.16, 8.79, 4.17], [6.75, 6.45, 5.14], [0.15, 1.79, 6.71], [0.7, 1.33, 4.11], [2.12, 5.78, 9.23], [3.37, 7.67, 7.55], [3.25, 3.91, 0.83], [7.89, 6.18, 7.69], [5.22, 1.99, 4.59], [2.55, 1.31, 0.5], [9.7, 8.38, 4.28], [7.58, 9.84, 0.2], [1.66, 9.77, 7.6], [0.1, 5.89, 3.07], [5.17, 1.66, 7.11], [1.89, 4.73, 6.67], [4.58, 3.89, 6.85], [6.75, 1.25, 2.74], [9.08, 2.83, 2.87], [1.98, 3.0, 2.81], [5.54, 8.15, 6.06], [2.39, 5.47, 2.53], [4.31, 1.88, 2.24]], "Si": [[5.62, 6.16, 7.43], [9.3, 9.82, 8.38], [0.68, 4.17, 4.63], [1.13, 7.9, 6.36], [8.83, 0.17, 2.68], [8.17, 7.68, 9.37], [3.81, 0.22, 8.61], [8.1, 8.18, 6.32], [0.83, 4.19, 1.25], [0.25, 5.73, 7.93], [8.32, 3.64, 0.74]]}}, "density": {"method": "The volume that VASP's r²SCAN gave after the learned potential's quench.", "known_error": "Against 31 measured amorphous metals it was 3% high on average, and its root-mean-square error in a change was 9%.", "g_per_cm3": 6.63}}